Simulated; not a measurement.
{"formula": "KBH4", "space_group": "P4_2/nmc", "property": "the formation energy and the cohesive energy", "method": {"name": "the RPA on formation and cohesion, starting from the crystal as relaxed in r²SCAN", "program": "VASP 6.6.1", "as_run": ["VASP calculated the energy by the RPA, with exact exchange, on r²SCAN's orbitals, for the structure that r²SCAN relaxed, and moved no atom."], "by_quantity": ["formation energy: RPA"], "in_general": "Exact exchange plus correlation in the random-phase approximation (RPA), on r²SCAN's orbitals, for the relaxed crystal, its elements and most free atoms, without vibrations. It takes metals and magnets. In our tests it missed 41 measured formation enthalpies by 0.05 eV per atom on average, and r²SCAN by 0.07. Twelve light insulators' cohesive energies were 0.1 to 0.4 eV per atom below the measurements in Goldzak et al. (2022). VASP gives the exchange and correlation energies. In a second check, our DFT code repeats them for the crystal and most elements, but no free atom. Our own scripts combine and extrapolate runs with several cutoffs, k-meshes, boxes and frozen cores.", "caveats": ["The error is judged from the changes with the k-mesh and from tests against a second program. It leaves out the RPA's own error.", "The RPA's orbitals, r²SCAN's and not PBEsol's, were chosen here partly because they matched measured energies and volumes slightly better, in tests that may have included this crystal.", "At room temperature it is cubic, with its BH₄ ions oriented at random. This is the ordered tetragonal form that it takes when cold."]}, "notes": ["VASP calculated the energy by the RPA, with exact exchange, on r²SCAN's orbitals, for the structure that r²SCAN relaxed, and moved no atom.", "The error is judged from the changes with the k-mesh and from tests against a second program. It leaves out the RPA's own error. Between two forms of one formula the elements cancel, which usually leaves an error of 0.01 to 0.025 eV per atom. The calculations went as far as 32 k-points for KBH₄."], "structure": {"origin_choice": 2, "cell": {"a": 4.676, "c": 6.555}, "sites": [["K", "2a", 0.75, 0.25, 0.75], ["B", "2b", 0.75, 0.25, 0.25], ["H", "8g", 0.25, 0.5362, 0.6423]], "relaxed_in": "r²SCAN", "starting_structure": "a measured one, of the deuterated compound, from the Crystallography Open Database"}, "values": {"formation_energy_by_the_RPA_in_eV_per_atom": -0.44, "cohesive_energy_by_the_RPA_in_eV_per_atom": null}, "notes_on_the_results": {"notes": ["Formation energy by the RPA: −0.44 ± 0.03 eV per atom, from bcc K (space group Im-3m), α-rhombohedral B (space group R-3m) and H₂ molecules, whose energies were found beforehand. Solid K and B are as r²SCAN+rVV10 relaxed them.", "r²SCAN itself gives a formation energy of −0.455 eV per atom.", "There is no cohesive energy by the RPA, since this set-up has no energy for a free atom of K. r²SCAN itself gives a cohesive energy of 3.19 eV per atom."], "on_the_method": {"uncertainty_of_the_calculation": {"formation energy": "0.03 eV per atom"}}}, "run_times": {"this_calculation": ["Choice of k-meshes: 2 s on 4 vCPUs (AMD EPYC).", "VASP, r²SCAN ground state, 4 runs (12 atoms): from 9 s (4 k-points) to 34 s (432 k-points) on 16 vCPUs, summing to 77 s.", "VASP, RPA@r²SCAN total energy with its ground state (12 atoms, 4 k-points, 400 eV cutoff, all bands, 267 eV response cutoff): 3.5 min on 16 vCPUs (AMD EPYC).", "VASP, RPA@r²SCAN total energy at reduced cutoffs with its ground state, 3 runs (12 atoms, 320 eV cutoff, bands to 220 eV, 150 eV response cutoff): from 43 s (4 k-points) to 6.8 min (32 k-points) on 16 vCPUs (AMD EPYC), summing to 9.2 min.", "Together these used 3.7 vCPU-hours."]}}